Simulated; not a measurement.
{"formula": "Nb2PS10", "space_group": "P2_12_12", "property": "point defect", "of": {"defect": "O on S's site", "site": ["S", "4c", 0.1902, 0.7238, 0.0713]}, "method": {"name": "HSE06 supercell at one k-point, with the atoms held where r²SCAN+rVV10 left them after a search in PBEsol, and corrected for its size", "program": "VASP 6.6.1, with our DFT code for the band gap and the permittivities, and pydefect 0.10.1 for the correction", "known_error": "This sort of defect wasn't checked systematically, but donors' levels deeper than 0.1 eV were 0.3 eV from measured ones on average, and anion vacancies' 0.5 eV."}, "notes": ["Charges from +2 to −2 were calculated, in a supercell of 104 atoms whose images lie 14.4 Å apart. There, at one mean-value k-point, away from Γ, VASP relaxed 18 defect structures with PBEsol, and then, with r²SCAN+rVV10, the best at each charge that the defect held. A relaxation stops, often at its first step in the second functional, once it is predicted to gain under 4 meV more in the first or 8 meV in the second, and that gain is counted. One that runs out of steps may have up to 50 meV left. The size correction (after Kumagai and Oba) uses a static permittivity of 4.8 to 7.5 by axis. Of three sites it is on the one that is lowest at a charge of 0, by 0.04 and 1.22 eV in PBEsol. Its other charges were started only there, and on another site its levels may differ. Of the ten sites that S has, only three were calculated.", "An electron that might trap itself beside it wasn't sought. Only the nearest neighbours are listed, so longer bonds may be left out.", "The remaining notes are on the crystal's structure and ground state.", "The gap in r²SCAN+rVV10 is typically 20 to 30% too narrow, by our tests."], "caution": "Some of these results are doubtful; see the notes after them.", "structure": {"cell": {"a": 12.991, "b": 13.84, "c": 7.195}, "sites": [["Nb", "4c", 0.0827, 0.2457, 0.4394], ["Nb", "4c", 0.2093, 0.748, 0.4314], ["P", "4c", 0.0571, 0.6539, 0.1226], ["S", "4c", 0.0601, 0.6187, 0.3997], ["S", "4c", 0.0663, 0.8128, 0.6464], ["S", "4c", 0.0655, 0.8765, 0.3901], ["S", "4c", 0.0716, 0.5327, 0.9455], ["S", "4c", 0.0736, 0.2718, 0.0804], ["S", "4c", 0.1508, 0.357, 0.6815], ["S", "4c", 0.1704, 0.1074, 0.596], ["S", "4c", 0.1902, 0.7238, 0.0713], ["S", "4c", 0.2001, 0.3869, 0.4196], ["S", "4c", 0.2211, 0.1325, 0.3328]], "relaxed_in": "r²SCAN+rVV10", "starting_structure": "a measured one from the Crystallography Open Database"}, "values": {"host_band_gap_eV": 2.36, "stable_charges": [0, -2], "transition_levels": [{"charges": "0/-2", "above_valence_band_eV": 1.44, "below_conduction_band_eV": 0.92}]}, "ground_state": {"method": "r²SCAN+rVV10", "program": "our DFT code", "energy_above_hull_meV_per_atom": 0, "magnetic_order": "none"}, "notes_on_the_results": {"notes": ["VASP then ran HSE06 on three of the defect's structures and on the perfect cell, with the atoms held. Those are the states that were stable in r²SCAN or might become so, and the hybrid hasn't tested any other charge. The valence-band top is the perfect cell's highest level, moved by r²SCAN's step from its k-point to the true top, and the gap of 2.4 eV is HSE06's by our DFT code.", "As the Fermi level rises through the gap, the defect's charge goes from 0 to −2. (0/−2) lies 1.44 eV above the valence-band top and 0.92 eV below the conduction-band bottom. It takes more than one electron at once (negative U), and there the charge −1 lies 0.21 eV higher. No positive state was found to be stable in the gap.", "Counting from the valence-band top, the study from r²SCAN+rVV10's energies, in the same gap, has (0/−2) at 1.28 eV.", "At a charge of 0, it has 1 P at 1.55 Å, where S had 1 P at 2.02 Å, and lies 0.5 Å off the site. At a charge of −2, it has 1 P at 1.56 Å, where S had 1 P at 2.02 Å, and lies 0.8 Å off the site, and one S atom has moved 1.2 Å towards the defect's site.", "At a charge of 0, HSE06 leaves a force of 0.9 eV/Å, net of any in the perfect cell, on an atom, so that state might gain up to some tenths of an eV by relaxing."]}, "run_times": {"this_property": ["Our DFT code, r²SCAN single point (52 atoms, 8 k-points): 29 s on 4 vCPUs (Intel Xeon 6975P-C).", "Our DFT code, r²SCAN single point (52 atoms, 32 k-points): 21 s on 16 vCPUs (AMD EPYC).", "Our DFT code, r²SCAN single point with band energies, 2 runs (52 atoms, 8 k-points): 4 s (bands at 36 k-points) and 5 s (bands at 52 k-points) on one H100 GPU.", "Our DFT code, r²SCAN single point with band energies, 4 runs (52 atoms): from 34 s (16 k-points, bands at 4 k-points) to 1.9 min (8 k-points, bands at 8 k-points) on 4 vCPUs, summing to 4.8 min.", "Our DFT code, HSE06 single point with band energies (52 atoms, 4 k-points, bands at 3 k-points): 6.0 min on 32 vCPUs (AMD EPYC).", "Our DFT code, r²SCAN DFPT Γ-point phonons, permittivity and Born charges with their ground state (52 atoms, 16 k-points, further k-points of its own for the field's response): 8.5 min on 16 vCPUs (AMD EPYC).", "pydefect, finite-size charge corrections, 16 runs: 2 to 3 s each on 4 vCPUs (AMD EPYC), summing to 47 s.", "Its runs, timed or not, include those on the perfect crystal, and the semilocal search for the defect's structures."]}}